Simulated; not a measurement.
{"formula": "Y7Ru2Te2", "space_group": "Imm2", "property": "surface energy and work function", "of": {"face": "(0 1 1)", "terminations": ["Y, with Y at 0.49 Å and Te at 0.95 Å beneath it as cut", "Y, with Y at 0.22 Å and Te at 0.37 Å beneath it as cut"]}, "method": {"name": "r²SCAN on a slab", "program": "dft", "known_error": "In our r²SCAN tests on four faces of Fe and Ni, work functions were 0.25 to 1.0 eV too low, and Fe's mean surface energy matched measurement; other magnets' are untested."}, "notes": ["The slab was started in the crystal's magnetic order, and no other was tried at the face.", "The surface stress is rough: in our test on one face of a metal, it went from 0.8 to 1.9 N/m with the mesh and the thickness.", "The moments are sizes, for each element's outermost atoms, however deep those lie. Each is within a sphere whose radius is about 0.4 of its atom's shortest bond, so a change in that bond at the face changes the value by that alone.", "The slab's two sides differ, so its energy and stress are their means, and any pair of numbers is in the order of the terminations.", "The slab is bare and stoichiometric. A learned potential (PET-OMat) chose its cut and starting positions, from which r²SCAN relaxed it, with its middle held. A reconstruction may have been missed, and no other thickness was tried.", "The values leave out spin–orbit coupling.", "The remaining notes are on the crystal's structure and ground state.", "r²SCAN can give a metal moments that are too large, or that the real one lacks, and can choose the wrong order."], "values": {"mean_surface_energy_J_per_m2": 0.72, "work_function_eV": [2.85, 3.05], "mean_tensile_surface_stress_averaged_over_directions_N_per_m": 1.6, "outer_atoms_move_out_from_slab_middle_A": [{"Y": -0.03}, {"Y": -0.02}], "moment_within_spheres_of_topmost_atoms_μB": [{"Y": 0.01}, {"Y": 0.03}], "their_moment_within_spheres_in_the_crystal_μB": [{"Y": 0.04}, {"Y": 0.04}]}, "structure": {"cell": {"a": 3.98, "b": 15.972, "c": 9.331}, "sites": [["Y", "2a", 0, 0, 0], ["Y", "4d", 0, 0.1334, 0.4117], ["Y", "4d", 0, 0.3155, 0.621], ["Y", "4d", 0, 0.3493, 0.2565], ["Ru", "4d", 0, 0.2407, 0.9274], ["Te", "2a", 0, 0, 0.6627], ["Te", "2b", 0, 0.5, 0.7593]], "relaxed_in": "r²SCAN", "starting_structure": "a calculated one from the Open Quantum Materials Database", "slab": {"atoms": 22, "thickness_A": 16.1, "surface_cell": {"a": 3.98, "b": 9.46, "gamma": 77.9}}}, "ground_state": {"method": "r²SCAN", "program": "dft", "energy_above_hull_meV_per_atom": 2, "magnetic_order": "ferromagnetic"}, "notes_on_the_results": {"notes": ["The cut breaks 16.3 Y–Y (3.46 to 3.79 Å), 8.1 Y–Te (3.17 to 3.24 Å) and 5.4 Y–Ru (3.10 to 3.53 Å) bonds per nm², for the two new faces together."]}, "run_times": {"this_property": ["The learned potential PET-OMat, first guess at the structure, which DFT may not use (11 atoms): 7 s on 4 vCPUs (AMD EPYC).", "The learned potential PET-OMat, screening and relaxations of candidate slabs, 3 runs (at most 96 atoms): from 78 s (1 face) to 3.6 min (14 faces) on 16 vCPUs (AMD EPYC), summing to 6.9 min.", "r²SCAN relaxation in a fixed cell, 5 runs (spin-polarised, cell with vacuum): from 3.0 min to 6.4 min (both of those: 22 atoms, 40 k-points, 5 steps) on 16 vCPUs, summing to 23 min.", "r²SCAN relaxation in a fixed cell (22 atoms, 40 k-points, spin-polarised, cell with vacuum, 7 steps): 20 s on one H100 GPU.", "r²SCAN single point, 9 runs (spin-polarised): from 2.1 min (11 atoms, 784 k-points) to 7.3 min (22 atoms, 378 k-points) on 16 vCPUs, summing to 42 min.", "Together these used 19 vCPU-hours and 20 s of an H100.", "These runs were for 5 cuts of its faces together."]}}